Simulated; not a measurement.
{"material": "YCu₅ on 6H-SiC(0001)", "family": "contacts to silicon carbide", "design": {"semiconductor": "6H-SiC", "face": "(0001)", "contact": "YCu5"}, "name": "YCu₅ on 6H-SiC(0001)", "semiconductor": "6H-SiC", "semiconductor_face": "(0001)", "contact": "YCu5", "contact_structure": "relaxed from COD 2106139", "contact_space_group": "P6/mmm", "spin": "none, so any magnetic order is left out", "terminating_element": null, "segregated_element": null, "method": "Periodic cells of alternating semiconductor and contact, each with two interfaces and its own orientation of the contact, which takes the strain. The learned potential PET-MAD chose each cell's endings and arrangement. Our DFT code then relaxed all but the semiconductor's middle in r²SCAN (PAW, 480 eV). A barrier joins r²SCAN's Fermi level to the bulk's HSE06 band edges through the electrostatic potential in that middle, with spin–orbit coupling in the valence edge. It is the named face's, and the interface energy is the mean of that face's and the opposite one's. The interface energy is against the bulk semiconductor and the strained contact, whose strain energy is the learned potential's, at the chemical potentials given, which are in the middle of any range that is left free, and against the pure element for any added atoms. That with no reservoir has each cell at the potentials that favour it least, of those that the two crystals allow. A relaxation has settled once its forces are under 0.12 eV/Å and the next step promises under 0.03 eV, or once they are under 0.35 eV/Å and two steps have gained under 0.03 eV.", "check_against_measurements": {"summary": "This method failed its comparison with measurements on such contacts. Against 8 published barriers of cleanly laid or reacted contacts on bare 6H-SiC, it was 0.39 eV off (root mean square), and 0.18 eV too high on average. Seven more, on oxygen-covered 3C-SiC, were 0.71 eV too low. Over all 15, the difference between two contacts was 0.51 eV off, which is worse than the 0.41 eV of predicting none, and had the right sign in only 12 of 23 pairs that differ by 0.2 eV or more. Most compounds, and interface energies, are unchecked. The calculated gaps are 0.11 to 0.14 eV under the measured ones in Hara's thesis (Kyoto University). So these values are this method's, and aren't known to be a real contact's.", "properties": {}}, "notes": ["on this polar face the barrier is rough, as the potential's slope in the semiconductor's middle is followed in a straight line to the face", "every interface is clean and at 0 K; the search lets the outer 3 to 4 Å of each crystal mix, which for a reactive metal can take up most or all of the contact, as that may be only 11 Å thick", "the search is short and can miss the lowest arrangement, and the barriers have no image lowering or band bending", "the k-mesh is shifted to leave out the zone's centre, so states at a band's very edge aren't sampled; a negative barrier means that the Fermi level lies in the band, and its size is rough", "VASP supplied the band edges' small steps from the k-mesh to the true extrema, and the spin–orbit shift", "the search could add or remove outer atoms, so the element that meets the contact needn't be the one that usually ends this face"], "caution": "Some of these results are doubtful; see the notes after them.", "electron_barrier_eV": 0.83, "hole_barrier_eV": 2.08, "hse06_band_gap_eV": 2.91, "interface_energy_J_per_m2": 1.22, "interface_energy_with_no_reservoir_J_per_m2": 1.67, "values_are": "means over the cells", "cells_without_a_result": 0, "barrier_standard_error_eV": 0.26, "barrier_standard_error_is": "from these cells' scatter", "chemical_potentials_against_the_elements_eV": {"Si": -0.36, "C": -0.36, "Y": -0.6, "Cu": -0.12}, "cells": [{"contact_face": "(0001)", "contact_strains_percent": [6.7, 6.7], "area_angstrom2": 24.6, "formula": "C24Cu18Si27Y5", "electron_barrier_eV": 0.57, "hole_barrier_eV": 2.34, "interface_energy_J_per_m2": 1.07, "rough_electron_barrier_at_the_opposite_face_eV": 2.81, "k_mesh": [6, 6, 1], "largest_force_eV_per_angstrom": 0.057, "relaxation_settled": true, "thickest_mixed_layer_angstrom": 1.6, "contact_atoms": 23, "contact_atoms_over_3.6_angstrom_from_the_semiconductors": 13, "structure_from_the_learned_potential": {"lattice_angstrom": [[0.0, 5.329, 0.0], [-4.615, -2.664, 0.0], [0.717, -0.615, 36.939]], "species": ["Cu", "Cu", "Cu", "Cu", "Cu", "Y", "Si", "Si", "Y", "Cu", "Si", "C", "C", "C", "Si", "Si", "Si", "C", "C", "C", "Si", "Si", "Si", "C", "C", "C", "Si", "Si", "Si", "C", "C", "C", "Si", "Si", "Si", "C", "C", "C", "Si", "Si", "Si", "C", "C", "C", "Si", "Si", "Si", "C", "C", "C", "Si", "Si", "Si", "C", "C", "C", "Si", "Si", "Si", "Cu", "Cu", "Y", "Cu", "Cu", "Cu", "Y", "Cu", "Cu", "Cu", "Cu", "Cu", "Y", "Cu", "Cu"], "cartesian_positions_angstrom": [[-4.569, -0.722, -15.008], [-4.574, 1.944, -14.93], [-2.253, 0.603, -14.929], [-3.885, 0.466, -13.044], [-0.63, 0.762, -13.026], [-2.268, 3.254, -12.904], [-2.27, 0.56, -11.392], [0.012, 4.575, -11.386], [-4.586, -0.75, -10.181], [-1.707, 4.237, -9.821], [-2.902, 2.151, -9.716], [-3.077, 1.779, -7.871], [-1.543, -0.897, -7.848], [-0.006, 1.776, -7.816], [-3.082, -0.024, -7.271], [-0.027, 0.016, -7.271], [-1.511, 2.673, -7.231], [-3.072, 0.009, -5.346], [0.002, -0.007, -5.345], [-1.547, 2.663, -5.329], [0.002, 1.775, -4.739], [-1.539, 4.442, -4.731], [-3.08, 1.776, -4.726], [0.0, 1.776, -2.831], [-1.538, 4.441, -2.831], [-3.077, 1.776, -2.831], [-1.538, 0.888, -2.204], [-3.077, -1.776, -2.204], [0.0, 3.553, -2.204], [-1.538, 0.888, -0.317], [-3.077, -1.776, -0.317], [0.0, 3.553, -0.317], [-3.077, 0.0, 0.314], [0.0, 0.0, 0.314], [-1.538, 2.664, 0.314], [-3.077, 0.0, 2.206], [0.0, 0.0, 2.206], [-1.538, 2.664, 2.206], [-1.538, 0.888, 2.831], [-3.077, -1.776, 2.831], [0.0, 3.553, 2.831], [-1.538, 0.886, 4.725], [-3.079, -1.775, 4.725], [0.002, 3.555, 4.725], [-0.006, 1.78, 5.345], [-1.539, 4.436, 5.346], [-3.072, 1.78, 5.346], [-1.538, 4.432, 7.245], [-3.067, 1.783, 7.245], [-0.009, 1.783, 7.244], [-3.076, 0.001, 7.839], [-4.615, 2.667, 7.839], [-1.538, 2.666, 7.904], [-4.617, 2.666, 9.722], [-3.078, 0.001, 9.723], [-1.54, 2.665, 9.888], [-3.138, 1.744, 10.421], [-4.557, -0.922, 10.424], [-1.539, -0.82, 10.424], [-3.085, -0.002, 12.311], [-4.618, 2.656, 12.312], [-1.544, 2.662, 12.796], [-1.542, 0.0, 14.321], [-3.851, 1.328, 14.324], [-3.852, -1.335, 14.318], [-1.543, 2.66, 16.409], [-3.082, -0.009, 16.233], [-0.002, 5.332, 16.234], [-3.848, -1.334, 18.175], [-1.542, -0.003, 18.159], [-3.848, 1.327, 18.158], [-1.542, 2.661, 20.167], [-3.069, 0.016, 20.075], [-0.013, 5.309, 20.07]]}, "structure_relaxed_in_r2scan": {"lattice_angstrom": [[0.0, 5.329, 0.0], [-4.615, -2.664, 0.0], [0.71, -0.604, 36.983]], "species": ["Cu", "Cu", "Cu", "Cu", "Cu", "Y", "Si", "Si", "Y", "Cu", "Si", "C", "C", "C", "Si", "Si", "Si", "C", "C", "C", "Si", "Si", "Si", "C", "C", "C", "Si", "Si", "Si", "C", "C", "C", "Si", "Si", "Si", "C", "C", "C", "Si", "Si", "Si", "C", "C", "C", "Si", "Si", "Si", "C", "C", "C", "Si", "Si", "Si", "C", "C", "C", "Si", "Si", "Si", "Cu", "Cu", "Y", "Cu", "Cu", "Cu", "Y", "Cu", "Cu", "Cu", "Cu", "Cu", "Y", "Cu", "Cu"], "cartesian_positions_angstrom": [[-4.565, -0.727, -15.04], [-4.57, 1.954, -14.947], [-2.238, 0.608, -14.947], [-3.89, 0.447, -13.073], [-0.609, 0.8, -13.021], [-2.259, 3.27, -12.862], [-2.281, 0.579, -11.393], [0.038, 4.574, -11.394], [-4.578, -0.737, -10.144], [-1.692, 4.249, -9.833], [-2.896, 2.165, -9.702], [-3.079, 1.78, -7.878], [-1.543, -0.898, -7.844], [-0.01, 1.776, -7.814], [-3.087, -0.025, -7.263], [-0.027, 0.018, -7.26], [-1.514, 2.672, -7.224], [-3.074, 0.008, -5.346], [0.002, -0.01, -5.345], [-1.548, 2.662, -5.326], [0.001, 1.774, -4.735], [-1.54, 4.442, -4.728], [-3.08, 1.774, -4.723], [0.0, 1.776, -2.831], [-1.538, 4.441, -2.831], [-3.077, 1.776, -2.831], [-1.538, 0.888, -2.204], [-3.077, -1.776, -2.204], [0.0, 3.553, -2.204], [-1.538, 0.888, -0.317], [-3.077, -1.776, -0.317], [0.0, 3.553, -0.317], [-3.077, 0.0, 0.314], [0.0, 0.0, 0.314], [-1.538, 2.664, 0.314], [-3.077, 0.0, 2.206], [0.0, 0.0, 2.206], [-1.538, 2.664, 2.206], [-1.538, 0.888, 2.831], [-3.077, -1.776, 2.831], [0.0, 3.553, 2.831], [-1.538, 0.886, 4.728], [-3.079, -1.774, 4.728], [0.003, 3.555, 4.728], [-0.006, 1.781, 5.342], [-1.538, 4.434, 5.342], [-3.07, 1.781, 5.342], [-1.539, 4.43, 7.242], [-3.068, 1.784, 7.242], [-0.01, 1.783, 7.242], [-3.077, 0.002, 7.834], [-4.616, 2.666, 7.836], [-1.539, 2.666, 7.906], [-4.616, 2.666, 9.712], [-3.078, 0.002, 9.707], [-1.54, 2.666, 9.889], [-3.136, 1.742, 10.422], [-4.557, -0.919, 10.422], [-1.541, -0.819, 10.424], [-3.078, -0.004, 12.354], [-4.612, 2.662, 12.349], [-1.527, 2.656, 12.803], [-1.539, 0.003, 14.353], [-3.846, 1.335, 14.355], [-3.836, -1.343, 14.37], [-1.553, 2.663, 16.436], [-3.079, 0.004, 16.255], [-0.012, 5.319, 16.262], [-3.854, -1.325, 18.193], [-1.548, 0.001, 18.173], [-3.85, 1.327, 18.173], [-1.547, 2.662, 20.241], [-3.059, 0.039, 20.092], [-0.024, 5.298, 20.074]]}}, {"contact_face": "(10-10)", "contact_strains_percent": [6.7, 1.6], "area_angstrom2": 65.6, "formula": "C72Cu47Si74Y12", "electron_barrier_eV": 1.09, "hole_barrier_eV": 1.82, "interface_energy_J_per_m2": 1.36, "rough_electron_barrier_at_the_opposite_face_eV": 1.62, "k_mesh": [6, 2, 1], "largest_force_eV_per_angstrom": 0.057, "relaxation_settled": true, "thickest_mixed_layer_angstrom": 0.3, "contact_atoms": 59, "contact_atoms_over_3.6_angstrom_from_the_semiconductors": 39, "structure_from_the_learned_potential": {"lattice_angstrom": [[0.0, 5.329, 0.0], [-12.307, 0.0, 0.0], [-6.136, 2.026, 37.369]], "species": ["Cu", "Cu", "Cu", "Cu", "Cu", "Cu", "Cu", "Cu", "Cu", "Cu", "Cu", "Cu", "Si", "Y", "Y", "Y", "Cu", "Cu", "C", "C", "C", "C", "C", "C", "C", "C", "Si", "Si", "Si", "Si", "Si", "Si", "Si", "Si", "C", "C", "C", "C", "C", "C", "C", "C", "Si", "Si", "Si", "Si", "Si", "Si", "Si", "Si", "C", "C", "C", "C", "C", "C", "C", "C", "Si", "Si", "Si", "Si", "Si", "Si", "Si", "Si", "C", "C", "C", "C", "C", "C", "C", "C", "Si", "Si", "Si", "Si", "Si", "Si", "Si", "Si", "C", "C", "C", "C", "C", "C", "C", "C", "Si", "Si", "Si", "Si", "Si", "Si", "Si", "Si", "C", "C", "C", "C", "C", "C", "C", "C", "Si", "Si", "Si", "Si", "Si", "Si", "Si", "Si", "C", "C", "C", "C", "C", "C", "C", "C", "Si", "Si", "Si", "Si", "Si", "Si", "Si", "Si", "C", "C", "C", "C", "C", "C", "C", "C", "Si", "Si", "Si", "Si", "Si", "Si", "Si", "Si", "C", "C", "C", "C", "C", "C", "C", "C", "Si", "Si", "Si", "Si", "Si", "Si", "Si", "Si", "Cu", "Cu", "Cu", "Si", "Y", "Y", "Y", "Cu", "Cu", "Cu", "Cu", "Cu", "Cu", "Cu", "Cu", "Cu", "Cu", "Cu", "Cu", "Y", "Y", "Y", "Cu", "Cu", "Cu", "Cu", "Cu", "Cu", "Cu", "Cu", "Cu", "Cu", "Cu", "Cu", "Cu", "Cu", "Cu", "Y", "Y", "Y", "Cu", "Cu", "Cu"], "cartesian_positions_angstrom": [[-6.164, 0.22, -15.045], [-10.271, 0.293, -15.016], [-2.06, 0.294, -15.018], [-8.166, 4.105, -14.322], [-4.161, 4.107, -14.321], [-8.196, 1.554, -14.3], [-4.131, 1.555, -14.298], [-0.013, 4.353, -14.219], [-0.012, 1.52, -14.099], [-6.162, 2.766, -13.583], [-10.248, 2.787, -13.521], [-2.079, 2.789, -13.517], [-0.008, 3.139, -12.3], [-9.774, 0.066, -12.22], [-2.539, 0.072, -12.22], [-6.157, 0.071, -12.2], [-8.158, 2.762, -12.033], [-4.164, 2.765, -12.03], [-4.586, 0.921, -10.484], [-7.724, 0.92, -10.483], [-6.154, 3.615, -10.446], [-0.002, 3.48, -10.403], [-9.236, 3.569, -10.393], [-3.074, 3.571, -10.392], [-1.537, 0.844, -10.288], [-10.772, 0.843, -10.288], [-6.155, 1.85, -9.834], [-7.716, 4.46, -9.785], [-4.595, 4.461, -9.785], [-0.001, 1.69, -9.765], [-9.259, 1.793, -9.763], [-3.05, 1.795, -9.763], [-1.523, 4.397, -9.727], [-10.788, 4.396, -9.725], [-6.154, 1.792, -7.921], [-7.69, 4.46, -7.886], [-4.62, 4.462, -7.886], [-9.225, 1.78, -7.861], [-3.084, 1.78, -7.861], [-12.308, 1.765, -7.844], [-1.536, 4.414, -7.841], [-10.773, 4.413, -7.84], [-6.155, 0.021, -7.264], [-4.619, 2.676, -7.258], [-7.689, 2.675, -7.258], [-9.232, 0.002, -7.244], [-3.077, 0.002, -7.244], [-12.308, 5.32, -7.222], [-1.538, 2.644, -7.22], [-10.772, 2.643, -7.22], [-9.231, -0.002, -5.346], [-10.767, 2.658, -5.329], [-6.155, 5.338, -5.358], [-7.689, 2.67, -5.355], [-3.078, 5.328, -5.346], [-4.621, 2.67, -5.354], [-0.001, -0.006, -5.331], [-1.541, 2.658, -5.329], [-10.767, 4.437, -4.719], [-0.0, 1.772, -4.715], [-7.69, 4.444, -4.728], [-9.226, 1.776, -4.723], [-4.618, 4.444, -4.728], [-6.154, 1.781, -4.726], [-1.541, 4.436, -4.719], [-3.082, 1.776, -4.723], [-10.768, 4.441, -2.831], [0.0, 1.776, -2.831], [-7.692, 4.441, -2.831], [-9.23, 1.776, -2.831], [-4.615, 4.441, -2.831], [-6.153, 1.776, -2.831], [-1.538, 4.441, -2.831], [-3.077, 1.776, -2.831], [0.0, 3.553, -2.204], [-1.538, 0.888, -2.204], [-9.23, 3.553, -2.204], [-10.768, 0.888, -2.204], [-6.153, 3.553, -2.204], [-7.692, 0.888, -2.204], [-3.077, 3.553, -2.204], [-4.615, 0.888, -2.204], [0.0, 3.553, -0.317], [-1.538, 0.888, -0.317], [-9.23, 3.553, -0.317], [-10.768, 0.888, -0.317], [-6.153, 3.553, -0.317], [-7.692, 0.888, -0.317], [-3.077, 3.553, -0.317], [-4.615, 0.888, -0.317], [-9.23, 0.0, 0.314], [-10.768, 2.664, 0.314], [-6.153, 5.329, 0.314], [-7.692, 2.664, 0.314], [-3.077, 5.329, 0.314], [-4.615, 2.664, 0.314], [0.0, 0.0, 0.314], [-1.538, 2.664, 0.314], [-9.23, 0.0, 2.206], [-10.768, 2.664, 2.206], [-6.153, 5.329, 2.206], [-7.692, 2.664, 2.206], [-3.077, 5.329, 2.206], [-4.615, 2.664, 2.206], [0.0, 0.0, 2.206], [-1.538, 2.664, 2.206], [0.0, 3.553, 2.831], [-1.538, 0.888, 2.831], [-9.23, 3.553, 2.831], [-10.768, 0.888, 2.831], [-6.153, 3.553, 2.831], [-7.692, 0.888, 2.831], [-3.077, 3.553, 2.831], [-4.615, 0.888, 2.831], [-0.0, 3.552, 4.739], [-1.537, 0.885, 4.724], [-9.239, 3.552, 4.726], [-10.77, 0.885, 4.724], [-6.154, 3.562, 4.714], [-7.695, 0.891, 4.714], [-3.069, 3.552, 4.726], [-4.612, 0.892, 4.714], [-10.771, 4.446, 5.368], [-0.0, 1.768, 5.355], [-7.701, 4.444, 5.336], [-9.234, 1.771, 5.348], [-4.606, 4.444, 5.336], [-6.154, 1.785, 5.322], [-1.536, 4.446, 5.367], [-3.073, 1.771, 5.347], [-6.153, 1.793, 7.194], [-4.604, 4.444, 7.22], [-7.702, 4.443, 7.22], [-9.233, 1.768, 7.242], [-3.074, 1.769, 7.242], [-12.306, 1.762, 7.251], [-10.77, 4.451, 7.282], [-1.537, 4.45, 7.281], [-6.153, 0.014, 7.787], [-7.694, 2.664, 7.839], [-4.614, 2.665, 7.839], [-10.773, 2.659, 7.86], [-1.534, 2.659, 7.859], [-9.218, 5.331, 7.902], [-3.088, 5.332, 7.902], [-12.307, 5.332, 7.936], [-6.155, 0.034, 9.629], [-7.694, 2.655, 9.726], [-4.616, 2.655, 9.726], [-10.782, 2.658, 9.736], [-1.529, 2.658, 9.735], [-9.192, 5.334, 9.854], [-3.118, 0.005, 9.854], [-12.308, 5.331, 9.909], [-6.155, 1.767, 10.343], [-7.571, 4.416, 10.359], [-4.738, 4.416, 10.359], [-9.239, 1.83, 10.439], [-3.071, 1.831, 10.439], [-10.719, 4.386, 10.458], [-1.589, 4.386, 10.457], [-12.31, 1.832, 10.501], [-6.148, 4.333, 12.396], [-10.353, 2.451, 12.498], [-1.944, 2.458, 12.49], [-6.149, 1.895, 12.731], [-8.836, 5.228, 12.755], [-3.462, 5.23, 12.754], [-12.304, 5.123, 12.791], [-8.23, 2.486, 13.883], [-4.07, 2.488, 13.879], [0.003, 2.418, 14.012], [-6.152, 0.71, 14.657], [-6.149, 3.504, 14.737], [-10.287, 3.629, 14.78], [-2.015, 3.629, 14.778], [-10.314, 1.102, 14.855], [-1.987, 1.102, 14.856], [-4.092, 4.83, 15.508], [-8.207, 4.83, 15.508], [0.003, 4.964, 15.569], [0.0, 2.304, 16.868], [-4.152, 2.2, 16.785], [-8.155, 2.2, 16.787], [-10.237, 4.964, 16.859], [-2.062, 4.963, 16.858], [-6.15, 4.9, 16.836], [0.004, 4.954, 18.2], [-4.103, 4.885, 18.201], [-8.195, 4.885, 18.201], [-10.235, 0.934, 18.933], [-2.064, 0.934, 18.932], [-6.15, 0.93, 18.927], [-10.253, 3.595, 18.934], [-2.045, 3.594, 18.934], [-6.149, 3.59, 18.927], [0.005, 2.253, 19.673], [-4.103, 2.29, 19.639], [-8.194, 2.291, 19.639], [0.003, 4.916, 20.992], [-4.134, 4.961, 21.019], [-8.167, 4.962, 21.019], [-10.234, 2.23, 21.013], [-2.062, 2.229, 21.013], [-6.148, 2.29, 21.023]]}, "structure_relaxed_in_r2scan": {"lattice_angstrom": [[0.0, 5.329, 0.0], [-12.307, 0.0, 0.0], [-6.141, 2.011, 37.377]], "species": ["Cu", "Cu", "Cu", "Cu", "Cu", "Cu", "Cu", "Cu", "Cu", "Cu", "Cu", "Cu", "Si", "Y", "Y", "Y", "Cu", "Cu", "C", "C", "C", "C", "C", "C", "C", "C", "Si", "Si", "Si", "Si", "Si", "Si", "Si", "Si", "C", "C", "C", "C", "C", "C", "C", "C", "Si", "Si", "Si", "Si", "Si", "Si", "Si", "Si", "C", "C", "C", "C", "C", "C", "C", "C", "Si", "Si", "Si", "Si", "Si", "Si", "Si", "Si", "C", "C", "C", "C", "C", "C", "C", "C", "Si", "Si", "Si", "Si", "Si", "Si", "Si", "Si", "C", "C", "C", "C", "C", "C", "C", "C", "Si", "Si", "Si", "Si", "Si", "Si", "Si", "Si", "C", "C", "C", "C", "C", "C", "C", "C", "Si", "Si", "Si", "Si", "Si", "Si", "Si", "Si", "C", "C", "C", "C", "C", "C", "C", "C", "Si", "Si", "Si", "Si", "Si", "Si", "Si", "Si", "C", "C", "C", "C", "C", "C", "C", "C", "Si", "Si", "Si", "Si", "Si", "Si", "Si", "Si", "C", "C", "C", "C", "C", "C", "C", "C", "Si", "Si", "Si", "Si", "Si", "Si", "Si", "Si", "Cu", "Cu", "Cu", "Si", "Y", "Y", "Y", "Cu", "Cu", "Cu", "Cu", "Cu", "Cu", "Cu", "Cu", "Cu", "Cu", "Cu", "Cu", "Y", "Y", "Y", "Cu", "Cu", "Cu", "Cu", "Cu", "Cu", "Cu", "Cu", "Cu", "Cu", "Cu", "Cu", "Cu", "Cu", "Cu", "Y", "Y", "Y", "Cu", "Cu", "Cu"], "cartesian_positions_angstrom": [[-6.161, 0.223, -14.993], [-10.261, 0.3, -15.028], [-2.062, 0.299, -15.028], [-8.183, 4.124, -14.326], [-4.138, 4.125, -14.325], [-8.202, 1.574, -14.309], [-4.118, 1.574, -14.308], [-0.008, 4.365, -14.235], [-0.008, 1.526, -14.117], [-6.16, 2.792, -13.587], [-10.271, 2.817, -13.539], [-2.049, 2.819, -13.538], [-0.005, 3.155, -12.31], [-9.773, 0.098, -12.22], [-2.541, 0.101, -12.218], [-6.156, 0.083, -12.146], [-8.224, 2.794, -12.095], [-4.095, 2.796, -12.093], [-4.586, 0.92, -10.47], [-7.724, 0.92, -10.47], [-6.154, 3.61, -10.413], [-0.002, 3.478, -10.413], [-9.224, 3.558, -10.405], [-3.086, 3.558, -10.405], [-1.536, 0.846, -10.293], [-10.774, 0.845, -10.293], [-6.155, 1.847, -9.818], [-7.715, 4.454, -9.772], [-4.595, 4.454, -9.772], [-0.001, 1.698, -9.761], [-9.258, 1.79, -9.754], [-3.051, 1.791, -9.754], [-1.524, 4.396, -9.74], [-10.786, 4.396, -9.74], [-6.154, 1.785, -7.907], [-7.692, 4.456, -7.875], [-4.617, 4.456, -7.874], [-9.225, 1.778, -7.858], [-3.083, 1.778, -7.858], [-12.308, 1.764, -7.85], [-1.537, 4.409, -7.854], [-10.772, 4.408, -7.853], [-6.154, 0.014, -7.254], [-4.618, 2.67, -7.25], [-7.691, 2.67, -7.251], [-9.235, -0.001, -7.243], [-3.073, -0.001, -7.243], [-12.308, 5.318, -7.234], [-1.535, 2.643, -7.222], [-10.774, 2.643, -7.222], [-9.232, -0.003, -5.346], [-10.768, 2.656, -5.331], [-6.154, 5.337, -5.352], [-7.688, 2.667, -5.35], [-3.076, 5.326, -5.346], [-4.619, 2.667, -5.35], [-0.001, -0.01, -5.339], [-1.54, 2.656, -5.331], [-10.768, 4.435, -4.718], [-0.001, 1.769, -4.716], [-7.691, 4.443, -4.725], [-9.228, 1.774, -4.721], [-4.617, 4.443, -4.725], [-6.154, 1.78, -4.722], [-1.54, 4.435, -4.718], [-3.08, 1.774, -4.721], [-10.768, 4.441, -2.831], [0.0, 1.776, -2.831], [-7.692, 4.441, -2.831], [-9.23, 1.776, -2.831], [-4.615, 4.441, -2.831], [-6.153, 1.776, -2.831], [-1.538, 4.441, -2.831], [-3.077, 1.776, -2.831], [0.0, 3.553, -2.204], [-1.538, 0.888, -2.204], [-9.23, 3.553, -2.204], [-10.768, 0.888, -2.204], [-6.153, 3.553, -2.204], [-7.692, 0.888, -2.204], [-3.077, 3.553, -2.204], [-4.615, 0.888, -2.204], [0.0, 3.553, -0.317], [-1.538, 0.888, -0.317], [-9.23, 3.553, -0.317], [-10.768, 0.888, -0.317], [-6.153, 3.553, -0.317], [-7.692, 0.888, -0.317], [-3.077, 3.553, -0.317], [-4.615, 0.888, -0.317], [-9.23, 0.0, 0.314], [-10.768, 2.664, 0.314], [-6.153, 5.329, 0.314], [-7.692, 2.664, 0.314], [-3.077, 5.329, 0.314], [-4.615, 2.664, 0.314], [0.0, 0.0, 0.314], [-1.538, 2.664, 0.314], [-9.23, 0.0, 2.206], [-10.768, 2.664, 2.206], [-6.153, 5.329, 2.206], [-7.692, 2.664, 2.206], [-3.077, 5.329, 2.206], [-4.615, 2.664, 2.206], [0.0, 0.0, 2.206], [-1.538, 2.664, 2.206], [0.0, 3.553, 2.831], [-1.538, 0.888, 2.831], [-9.23, 3.553, 2.831], [-10.768, 0.888, 2.831], [-6.153, 3.553, 2.831], [-7.692, 0.888, 2.831], [-3.077, 3.553, 2.831], [-4.615, 0.888, 2.831], [-0.0, 3.55, 4.739], [-1.537, 0.885, 4.723], [-9.238, 3.55, 4.725], [-10.769, 0.885, 4.723], [-6.153, 3.56, 4.712], [-7.694, 0.889, 4.714], [-3.069, 3.55, 4.725], [-4.613, 0.89, 4.714], [-10.77, 4.446, 5.364], [0.0, 1.765, 5.354], [-7.7, 4.441, 5.336], [-9.232, 1.77, 5.347], [-4.607, 4.441, 5.336], [-6.154, 1.785, 5.325], [-1.537, 4.446, 5.364], [-3.075, 1.77, 5.347], [-6.154, 1.788, 7.196], [-4.607, 4.438, 7.219], [-7.7, 4.438, 7.219], [-9.232, 1.767, 7.241], [-3.075, 1.767, 7.24], [-12.307, 1.76, 7.249], [-10.767, 4.45, 7.277], [-1.54, 4.45, 7.276], [-6.154, 0.01, 7.792], [-7.692, 2.66, 7.848], [-4.615, 2.66, 7.847], [-10.772, 2.659, 7.857], [-1.535, 2.659, 7.856], [-9.212, 5.329, 7.904], [-3.094, 5.329, 7.904], [-12.307, 5.327, 7.936], [-6.154, 0.028, 9.633], [-7.69, 2.651, 9.735], [-4.617, 2.651, 9.735], [-10.78, 2.657, 9.726], [-1.528, 2.658, 9.725], [-9.184, 5.327, 9.853], [-3.123, -0.002, 9.854], [-12.307, 5.32, 9.912], [-6.153, 1.758, 10.348], [-7.567, 4.407, 10.371], [-4.74, 4.407, 10.371], [-9.246, 1.823, 10.435], [-3.061, 1.823, 10.435], [-10.708, 4.388, 10.452], [-1.598, 4.388, 10.452], [-12.308, 1.827, 10.478], [-6.153, 4.287, 12.418], [-10.364, 2.472, 12.488], [-1.934, 2.471, 12.485], [-6.151, 1.856, 12.726], [-8.839, 5.245, 12.741], [-3.466, 5.244, 12.74], [-12.306, 5.148, 12.754], [-8.207, 2.502, 13.878], [-4.092, 2.502, 13.876], [0.003, 2.425, 14.045], [-6.15, 0.734, 14.679], [-6.149, 3.514, 14.768], [-10.271, 3.641, 14.779], [-2.029, 3.641, 14.778], [-10.304, 1.116, 14.839], [-1.997, 1.115, 14.838], [-4.096, 4.838, 15.502], [-8.204, 4.838, 15.502], [0.004, 4.984, 15.526], [0.002, 2.307, 16.861], [-4.167, 2.211, 16.787], [-8.134, 2.212, 16.788], [-10.244, 4.973, 16.844], [-2.055, 4.973, 16.843], [-6.15, 4.92, 16.84], [0.004, 4.95, 18.197], [-4.096, 4.898, 18.197], [-8.203, 4.898, 18.198], [-10.243, 0.936, 18.927], [-2.056, 0.936, 18.926], [-6.149, 0.924, 18.938], [-10.256, 3.596, 18.926], [-2.042, 3.596, 18.925], [-6.149, 3.592, 18.92], [0.004, 2.257, 19.671], [-4.099, 2.285, 19.634], [-8.199, 2.284, 19.635], [0.004, 4.909, 21.005], [-4.146, 4.952, 21.01], [-8.153, 4.951, 21.011], [-10.25, 2.227, 21.014], [-2.048, 2.226, 21.013], [-6.149, 2.269, 21.024]]}}], "notes_on_the_results": {"notes": ["in 1 of its 2 cells the two crystals have mixed, so the interface isn't abrupt: the barrier there is that of the mixed layer found, and not of the contact's own crystal and face, and the interface energy includes the heat of that reaction, as far as this thin cell and short search let it go", "the search could add or remove atoms at the chemical potentials given, as if from a reservoir, and the interface energy includes what that gained; had the two crystals been their only source, with pure elements left over, the same cells would give 1.67 J/m², or less if those elements reacted in turn"]}, "run_times": ["structure search with the learned potential PET-MAD, 3 runs (74 to 205 atoms): 323 to 1,308 s each on 16 vCPUs (AMD EPYC, Intel Xeon).", "r²SCAN relaxation in our DFT code, 2 runs (74 to 205 atoms): 116 to 360 s each on 16 vCPUs (AMD EPYC, Intel Xeon).", "r²SCAN single point in our DFT code (74 atoms): 195 s on 16 vCPUs (AMD EPYC).", "r²SCAN single point in our DFT code (205 atoms): 275 s on 16 vCPUs (AMD EPYC)."]}